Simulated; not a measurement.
{"formula": "GaN", "space_group": "P6_3mc", "property": "a dopant's or impurity's charge states, levels and formation energy", "of": {"defect": "F on N's site"}, "series": ["Guests on N's site in GaN (P6_3mc)", "F on N's site in different crystals"], "results": {"r²SCAN": {"method": {"name": "r²SCAN supercell at one k-point, searched from several starting structures in PBEsol, corrected for its size, and set against HSE06's band edges, with the energies of the states that are stable or nearly so from a larger supercell of 140 atoms", "program": "VASP 6.6.1 for the supercells and the alignment of the band edges, and our DFT code for the host's permittivities, gap in HSE06 and competing phases, with our own scripts for the search, the relaxations and the size correction", "known_error": "As it's run here, against 16 measured levels of s and p elements on a site (12 in Si or Ge), this method was 0.09 eV off on average, or 7% of the gap (34% at worst), where guessing mid-gap is 31% off. That passed our mark. It gave no value for 2 more. The tests of the method as it's run here weren't blind: the calculation, and our rules for which values count, were refined after results on those cases had been seen, though nothing was fitted to them. Formation energies were checked only for 8 interstitial 3d metals in Si, and were 0.43 eV (16%) from measured ones on average, and mostly too low.", "formation_energies": "They are VASP's, all lowered by 0.18 eV, which is our DFT code's difference from it on single points at a charge of +2, each with its own elements. That is because VASP's PAW files here are lighter."}, "values": {"host_band_gap_in_HSE06_eV": 3.21, "stable_charges": [2, 0], "further_charges_may_be_stable": true, "transition_levels": [{"charges": "+2/0", "above_valence_band_eV": 2.66, "below_conduction_band_eV": 0.56}], "formation_energy_with_fermi_level_at_valence_band_top_eV": {"+2": -2.18, "0": 3.13}, "formation_energy_with_fermi_level_in_mid_gap_eV": 1.03, "growth_for_these_energies": {"favours_the_defect": "most", "chemical_potentials_from_elements_at_0_K_eV": {"F": -3.88, "N": -1.3}, "in_equilibrium_with": ["elemental Ga", "solid GaF₃ from the Materials Project"]}}, "bader_charges": {"method": "Bader's partition of r²SCAN's density in our DFT code, on VASP's structures and spins, in units of e. They are usually much smaller than formal charges.", "by_the_cell's_charge": {"+2": {"guest": -0.82, "atom_that_it_replaces": -1.67, "nearest_neighbours": [{"element": "Ga", "count": 4, "mean_charge": 1.68, "in_the_perfect_crystal": 1.67}]}, "0": {"guest": -0.85, "atom_that_it_replaces": -1.67, "nearest_neighbours": [{"element": "Ga", "count": 3, "mean_charge": 1.59, "in_the_perfect_crystal": 1.67}]}}}, "second_code": {"method": "Our DFT code repeated the stable states in r²SCAN as single points on VASP's structures and spins, with its own PAW files and its own energies of the elements. It then searched each for a lower electronic state, with the spin free and the atoms held. The structures, the band edges, any change in a larger supercell and any hydrogen-like estimate are taken from the first calculation, so those aren't checked.", "levels_above_valence_band": {"(+2/0)": {"VASP_eV": 2.66, "dft_eV": 2.7, "difference_as_percent_of_the_gap": 1.2}}, "formation_energy_from_the_elements_in_mid_gap": {"dft_eV": -1.55, "difference_as_percent": -13.6}, "search_by_charge": {"+2": "It found no state more than 0.05 eV lower.", "0": "It found no state more than 0.05 eV lower."}}, "g0w0": {"method": "Our DFT code ran G₀W₀ from r²SCAN, without spin–orbit coupling, on the host's own cell, with a k-mesh of 5×5×3, and on the defect's closed shells, with the supercell's 72 sites and one k-point. A closed shell's quasiparticle gives the level with the atoms held, and our own code corrects that for the cell's size, taking its charge as a point. VASP's energy of the relaxation that follows is added where an electron leaves, and subtracted where one arrives. A level that takes several electrons at once is the mean of its steps. These levels weren't converged in the cell's size or checked against measurements, and a d or f level can depend strongly on the functional from which G₀W₀ starts.", "host's_gap_eV": 3.54, "levels": {"(+2/0)": {"r²SCAN's_level_as_percent_of_HSE06's_gap": 83, "G₀W₀'s_level_above_its_valence_band_eV": 2.85, "as_percent_of_its_gap": 81, "steps": [{"from_charge": 2, "to_charge": 1, "G₀W₀'s_level_with_the_atoms_held_eV": 3.4, "r²SCAN's_relaxation_energy_eV": 0.39, "change_in_a_larger_supercell_eV": 0.09}, {"from_charge": 0, "to_charge": 1, "G₀W₀'s_level_with_the_atoms_held_eV": 1.41, "r²SCAN's_relaxation_energy_eV": 1.08, "change_in_a_larger_supercell_eV": 0.12}]}}}}, "HSE06": {"method": {"name": "HSE06 supercell at one k-point, with the atoms relaxed from where r²SCAN left them after a search in PBEsol, and corrected for its size, with r²SCAN's changes of energy in a larger supercell of 140 atoms", "program": "Our DFT code, after the semilocal runs in VASP 6.6.1, with our own scripts for the search, the relaxations and the size correction", "known_error": "As it's run here, against 18 measured levels of s and p elements on a site (13 in Si or Ge), this method was 0.08 eV off on average, or 9% of the gap (36% at worst), and mostly too high, where guessing mid-gap is 32% off. That passed our mark. The tests of the method as it's run here weren't blind: the calculation, and our rules for which values count, were refined after results on those cases had been seen, though nothing was fitted to them."}, "values": {"host_band_gap_eV": 3.21, "stable_charges": [2, 0], "further_charges_may_be_stable": true, "transition_levels": [{"charges": "+2/0", "above_valence_band_eV": 2.72, "below_conduction_band_eV": 0.49}]}}, "DD-RSH-CAM": {"method": {"name": "DD-RSH-CAM supercell at one k-point, with the atoms relaxed from where r²SCAN left them after a search in PBEsol, and corrected for its size, with r²SCAN's changes of energy in a larger supercell of 140 atoms", "program": "Our DFT code, after the semilocal runs in VASP 6.6.1, with our own scripts for the search, the relaxations and the size correction", "known_error": "As it's run here, against 16 measured levels of s and p elements on a site (13 in Si or Ge), this method was 0.10 eV off on average, or 10% of the gap (42% at worst), and mostly too high, where guessing mid-gap is 31% off. That passed our mark. It gave no value for 2 more. The tests of the method as it's run here weren't blind: the calculation, and our rules for which values count, were refined after results on those cases had been seen, though nothing was fitted to them."}, "values": {"host_band_gap_eV": 3.63, "stable_charges": [2, 0], "further_charges_may_be_stable": true, "transition_levels": [{"charges": "+2/0", "above_valence_band_eV": 3.08, "below_conduction_band_eV": 0.56}]}}}, "formation_energy_from_the_elements_in_mid_gap": {"about": "The guest comes from its element at 0 K, and any atom that it replaces returns to its own, so no compound limits their chemical potentials. The Fermi level is in the middle of HSE06's gap, and each method has its own lowest charge there. The elements have r²SCAN's structures and magnetic orders in each method, but for weak moments and moves worth under 0.05 eV, and any change that r²SCAN found in a larger supercell is added in each. Unless it's noted otherwise, the r²SCAN and rev-vdW-DF2 values are VASP's, shifted by our DFT code's difference from it on single points in r²SCAN. The HSE06 value comes from the same code and supercells as its levels, with no dispersion forces. The rev-vdW-DF2 value comes from single points in VASP on r²SCAN's structures and spins, at each charge within 0.5 eV of the lowest in r²SCAN. HSE06's and rev-vdW-DF2's formation energies haven't been checked against measurements.", "r²SCAN": {"program": "VASP, shifted towards our DFT code", "charge": 2, "energy_eV": -1.55}, "HSE06": {"program": "our DFT code", "charge": 2, "energy_eV": -1.54, "by_charge_with_fermi_level_at_valence_band_top_eV": {"+2": -4.75, "0": 0.7}}, "rev-vdW-DF2": {"program": "VASP, shifted towards our DFT code", "charge": 2, "energy_eV": -1.4}, "agreement": {"on_the_sign": "they agree", "spread_eV": 0.15, "spread_as_percent_of_the_mean_size": 10}}, "explaining_quantities": {"about": "These are for the first supercell, and the charges that came out stable, except those whose energy is only an estimate. Each functional relaxes from the last one's structure, and stops once it's predicted to gain under 8 meV more (16 in r²SCAN, after its first step), so distances may be a few hundredths of an Å off its own minimum, or still the last one's. One k-point can split bonds that should be equal, by as much as 6% for a soft centre in a narrow gap, and so a splitting of that size doesn't show a real distortion. A guest's move off its site may be false too. Orbitals are Kohn–Sham ones at the supercell's one k-point, which misses the band edges, and count from that functional's own valence-band top with no correction for the cell's charge, so they aren't transition levels. The nearest atoms needn't all be bonded.", "host_band_edges_on_r²SCAN's_structure_with_the_mean_potentials_aligned": {"r²SCAN": {"valence_band_top_eV": 0.0, "conduction_band_bottom_eV": 2.33}, "HSE06": {"valence_band_top_eV": -0.56, "conduction_band_bottom_eV": 2.65}}, "host_static_permittivity_in_r²SCAN_principal_values": [9.6, 9.6, 10.6], "r²SCAN": {"moments_and_shares": "within VASP's atomic spheres", "nearest_atoms_of_the_replaced_atom_Å": {"Ga": [1.95, 1.95, 1.95, 1.95]}, "by_charge": {"+2": {"nearest_atoms_Å": {"Ga": [2.18, 2.18, 2.21, 2.25]}, "guest_off_its_site_Å": 0.02, "largest_move_of_a_host_atom_Å": 0.3, "the_cell's_moment_μB": 0, "highest_filled_orbital": {"eV": -0.26, "percent_on_the_guest": 0}, "lowest_empty_orbital": {"eV": 2.88, "percent_on_the_guest": 3}}, "0": {"nearest_atoms_Å": {"Ga": [1.94, 2.05, 2.1], "N": [2.52]}, "guest_off_its_site_Å": 1.13, "largest_move_of_a_host_atom_Å": 0.37, "the_cell's_moment_μB": 0, "highest_filled_orbital": {"eV": 1.18, "percent_on_the_guest": 9}, "lowest_empty_orbital": {"eV": 3.47, "percent_on_the_guest": 1}}}}, "HSE06": {"moments_and_shares": "Hirshfeld's and Voronoi's, in our DFT code", "nearest_atoms_of_the_replaced_atom_Å": {"Ga": [1.95, 1.95, 1.95, 1.95]}, "by_charge": {"+2": {"nearest_atoms_Å": {"Ga": [2.18, 2.18, 2.21, 2.26]}, "guest_off_its_site_Å": 0.02, "largest_move_of_a_host_atom_Å": 0.3, "the_cell's_moment_μB": 0, "highest_filled_orbital": {"eV": -0.3, "percent_on_the_guest": 0}, "lowest_empty_orbital": {"eV": 3.78, "percent_on_the_guest": 9}}, "0": {"nearest_atoms_Å": {"Ga": [1.93, 2.05, 2.11], "N": [2.53]}, "guest_off_its_site_Å": 1.12, "largest_move_of_a_host_atom_Å": 0.37, "the_cell's_moment_μB": 0, "highest_filled_orbital": {"eV": 1.44, "percent_on_the_guest": 10}, "lowest_empty_orbital": {"eV": 4.36, "percent_on_the_guest": 1}}}}, "DD-RSH-CAM": {"moments_and_shares": "Hirshfeld's and Voronoi's, in our DFT code", "nearest_atoms_of_the_replaced_atom_Å": {"Ga": [1.95, 1.95, 1.95, 1.95]}, "by_charge": {"+2": {"nearest_atoms_Å": {"Ga": [2.17, 2.17, 2.2, 2.26]}, "guest_off_its_site_Å": 0.02, "largest_move_of_a_host_atom_Å": 0.3, "the_cell's_moment_μB": 0, "highest_filled_orbital": {"eV": -0.32, "percent_on_the_guest": 0}, "lowest_empty_orbital": {"eV": 4.3, "percent_on_the_guest": 9}}, "0": {"nearest_atoms_Å": {"Ga": [1.92, 2.04, 2.11], "N": [2.53]}, "guest_off_its_site_Å": 1.11, "largest_move_of_a_host_atom_Å": 0.37, "the_cell's_moment_μB": 0, "highest_filled_orbital": {"eV": 1.62, "percent_on_the_guest": 10}, "lowest_empty_orbital": {"eV": 4.91, "percent_on_the_guest": 1}}}}}, "structure": {"host": {"relaxed_in": "r²SCAN", "relaxed_by": "our DFT code", "cell": {"a": 3.184, "c": 5.184}, "sites": [["Ga", "2b", "1/3", "2/3", 0], ["N", "2b", "1/3", "2/3", 0.3768]], "starting_structure": "a calculated one from the Materials Project"}, "defect_in_r²SCAN": {"supercell_vectors_Å": [[9.552, 0.0, 0.0], [4.776, 8.272, 0.0], [0.0, 0.0, 10.369]], "the_16_nearest_atoms_from_the_guest_by_charge_Å": {"+2": [["Ga", -0.01, 2.06, 0.71], ["Ga", 1.78, -1.04, 0.71], ["Ga", -1.81, -1.05, 0.72], ["Ga", -0.01, 0.0, -2.25], ["N", 1.59, 2.74, -0.01], ["N", 3.17, 0.0, -0.01], ["N", 1.58, -0.92, 2.59], ["N", -0.01, 1.83, 2.59], ["N", -1.61, 2.74, -0.01], ["N", -0.01, 1.85, -2.59], ["N", 1.6, -0.93, -2.59], ["N", -1.6, -0.92, 2.59], ["N", 1.57, -2.77, -0.02], ["N", -1.61, -0.93, -2.59], ["N", -3.19, 0.0, -0.01], ["N", -1.59, -2.77, -0.02]], "0": [["Ga", -0.04, 0.92, -1.71], ["Ga", 1.6, 0.02, 1.29], ["Ga", -1.66, 0.07, 1.29], ["N", 1.59, -1.84, 0.64], ["N", -1.67, -1.8, 0.65], ["N", 1.61, 0.01, -2.06], ["N", -1.68, 0.02, -2.05], ["Ga", 1.56, -1.81, -1.32], ["Ga", -1.64, -1.8, -1.31], ["Ga", -0.07, 2.61, 1.3], ["Ga", -0.05, -2.72, 1.24], ["N", 3.13, 0.95, 0.6], ["N", -0.04, -2.71, -1.96], ["N", -3.24, 0.96, 0.6], ["N", -0.04, 2.79, -2.0], ["Ga", 3.15, 0.95, -1.36]]}}}, "notes": {"on all the methods": ["Charges from +2 to 0 were calculated, in a supercell of 72 atoms whose images lie 9.6 Å apart. There, at one mean-value k-point, away from Γ, VASP relaxed 36 defect structures with PBEsol, and then, with r²SCAN, the best at each charge that the defect held. A relaxation stops, often at its first step in the second functional, once it is predicted to gain under 4 meV more in the first or 8 meV in the second (16 after its first step), and that gain is counted. One that runs out of steps may have up to 50 meV left. The size correction (after Kumagai and Oba) uses a static permittivity of 9.6 to 10.6 by axis. Of the structures in PBEsol, 20 began from random distortions, at charges of +2, +1 and 0. Where PBEsol left other forms near the best there, the lowest few were relaxed in r²SCAN too. Last, two in PBEsol began from the best structure of a nearby charge. That stage, with its finds carried to nearby charges, lowered the first supercell's own state by 0.07 eV at 0. Since the first supercell's size can decide between close structures, three more of them, at a charge of 0, were relaxed in r²SCAN in a larger one too. No clearly lower state came of that.", "No run was made at a negative charge, since the search stops where PBEsol shows no level of the defect's own for more electrons, so such a state isn't ruled out.", "Only the nearest neighbours are listed, so longer bonds may be left out.", "Every value leaves out spin–orbit coupling, which in r²SCAN hardly changes the host's gap.", "The host was relaxed with its symmetry kept. On a coarser k-mesh that both codes took, VASP's gap with the supercell's PAW files differs from our DFT code's in HSE06 by −0.009 eV (−0.3%), and in DD-RSH-CAM by −0.003 eV (−0.1%).", "DD-RSH-CAM's share of exact exchange comes from the electronic permittivity in r²SCAN, and wasn't made self-consistent. Fitted to the screening in the random-phase approximation on r²SCAN's bands, its inverse range is 1.44 Å⁻¹.", "The search can still miss a lower structure. In 91 settled defects of a random sample, twelve further random starting structures at each charge that they held lowered the least energy at some Fermi level by over 0.1 eV in 11, in r²SCAN's first supercell. The median of those falls was 0.4 eV (17% of the gap), and the largest 1.9 eV. Counting unstable charges too, 27 of 424 states fell by over 0.1 eV. This record's values include no such further random structures.", "At a charge of 0, the stage with random starts replaced the search's earlier state, for a gain of under 0.5 eV. That earlier state may not have gone on to any larger supercell or hybrid, where it could be the lower. ", "To scale any error here, 0.1 eV is 3.1% of this crystal's gap in HSE06. The tests and other runs of ours that the methods' notes cite mostly used earlier builds of the programs."], "on r²SCAN": ["Aligned by the mean electrostatic potential, HSE06's valence-band top lies 0.56 eV below r²SCAN's, and its conduction-band bottom 0.32 eV above r²SCAN's, whose gap is 2.33 eV with the supercell's settings. Unless it is said below, a deep level stays put while those edges move, so its depth changes by that edge's shift.", "With r²SCAN, VASP also relaxed the states that are stable or nearly so in a larger supercell, of 140 atoms whose images lie 12.2 Å apart, and corrected them likewise. That changed their energies by −0.05 eV at +2, +0.04 eV at +1, +0.09 eV at +1 with the electron trapped and +0.16 eV at 0. The results include those changes, while the structures and the relaxation that follows a capture are the first cell's. Any other charge takes the change of the nearest one that was repeated without a trapped carrier. Counting from the valence-band top, the first cell alone gave (+2/0) at 2.55 eV. A still larger cell might move (+2/0) by up to as much again, either way.", "The level (+2/0) takes more than one electron at once, but there the charge +1 lies 0.07 eV higher with its electron self-trapped (and its self-interaction taken out), so near that a negative U isn't shown.", "At a charge of +2, it has 4 Ga at 2.18 to 2.25 Å, where N had 4 Ga at 1.95 Å. At a charge of 0, it has 3 Ga at 1.94 to 2.10 Å, where N had 4 Ga at 1.95 Å (of which 1 Ga is now 2.91 Å away), and lies 1.1 Å off the site.", "The following capture's numbers are only for information, and aren't settled, since one of its two states is never stable. At a charge of +1 the defect can capture a hole from the valence-band top, which frees 2.72 eV. The atoms then move, by 3.0 amu^½ Å in mass-weighted distance, and give 1.08 eV to phonons, so the emission peaks at 1.64 eV. Of that relaxation, 0.20 eV is the correction for the cell's size, mostly for the ions' polarisation beyond it. The motion and its forces are only those within the cell. By the forces that set off that motion, the phonons' mean energy is 45 meV, and so the Huang–Rhys factor is 24. That makes the band 0.52 eV wide at half its height in the cold, and 0.62 eV at 300 K. The two states' parabolas cross 0.62 eV up, which is the classical barrier to capture without light. Any error in HSE06's gap passes into these energies. This capture is at the level (+2/+1), 2.72 eV above the valence-band top and 0.49 eV below the conduction-band bottom. That isn't among the levels above, since the state at a charge of +1 misses being stable by 0.07 eV where it comes nearest. In that state the electron traps itself. 32% of its orbital is on one Ga, with 16% in all on two N and 8% on one F nearby. The Ga's 3 bonds to N, of 1.89 Å, lengthen by 0.06 Å, and its bond to F, of 2.18 Å, lengthens by 0.38 Å.", "With the Fermi level at the valence-band top, the formation energy is 0.54 eV at a charge of +1. By these runs that charge is never stable.", "F₂ and N₂ are taken as no richer than at 1000 K and 1 bar, and all else is at 0 K. With the Fermi level less than 1.09 eV above the valence-band top its energy is below zero, so it would form until it had pushed the Fermi level back.", "HSE06 often makes so wide a gap too narrow, by a few tenths of an eV or, in the widest, by over 2 eV, so levels may lie further from one edge or both than is given, and one just inside the true gap may be missed. The edges' error also passes into the formation energies of charged states, and of those with a shallow or localised carrier.", "The chemical potentials rest on energies at 0 K in r²SCAN, by our DFT code, of the elements, the host and any competing phases, each relaxed within its symmetry and searched for lower magnetic states in small cells. Those phases were picked from lists of known and predicted crystals by earlier calculations and learned potentials' estimates, so one may have been missed. Unmeasured cells that seem to be only the host with a little of the guest weren't counted."], "on HSE06": ["Our DFT code then relaxed the perfect cell and four of the defect's structures in HSE06, on the same lattice. The perfect cell's atoms hardly moved. The valence-band top and the gap of 3.21 eV are HSE06's by our DFT code for the crystal's own cell, whose atoms were relaxed likewise, but on a k-mesh and with its symmetry kept. That hardly changed the gap.", "At each structure's end our DFT code searched for a lower electronic state, with the net spin free. The atoms were held in that search, so it can miss a state that is lower only once they have moved. For the states that count it found none more than 0.03 eV lower.", "With r²SCAN, VASP also relaxed the states that are stable or nearly so in a larger supercell, of 140 atoms whose images lie 12.2 Å apart, and corrected them likewise. That changed their energies by −0.05 eV at +2, +0.09 eV at +1 and +0.16 eV at 0. HSE06 wasn't run in that cell, and its energies at those charges are given the same changes. A still larger cell might move a level by up to as much again, either way. Any other charge takes the change of the nearest one that was repeated without a trapped carrier. Where its own electron is spread and not trapped, that state takes the change of the one without it.", "As the Fermi level rises through the gap, the defect's charge goes from +2 to 0. (+2/0) lies 2.72 eV above the valence-band top and 0.49 eV below the conduction-band bottom. It takes more than one electron at once (negative U), and there the charge +1 lies 0.24 eV higher. No negative state was found to be stable in the gap.", "Counting from the valence-band top, the study from r²SCAN's energies, in the same gap, has (+2/0) at 2.66 eV.", "At a charge of +2, it has 4 Ga at 2.18 to 2.26 Å, where N had 4 Ga at 1.95 Å. At a charge of 0, it has 3 Ga at 1.93 to 2.11 Å, where N had 4 Ga at 1.95 Å (of which 1 Ga is now 2.89 Å away), and lies 1.1 Å off the site.", "The defect's own relaxation in HSE06 gained 0.01 eV at +2, 0.02 eV at +1 and 0.01 eV at 0.", "The following capture's numbers are only for information, and aren't settled, since one of its two states isn't counted as stable. At a charge of 0 the defect can capture a hole from the valence-band top, which frees 2.49 eV. The atoms then move, by 3.9 amu^½ Å in mass-weighted distance, and give 1.20 eV to phonons, so the emission peaks at 1.29 eV. Of that relaxation, 0.18 eV is the correction for the cell's size, mostly for the ions' polarisation beyond it. The motion and its forces are only those within the cell. By the forces that set off that motion, the phonons' mean energy is 41 meV, and so the Huang–Rhys factor is 29. That makes the band 0.52 eV wide at half its height in the cold, and 0.64 eV at 300 K. The two states' parabolas cross 0.35 eV up, which is the classical barrier to capture without light. Any error in HSE06's gap passes into these energies. This capture is at the level (+1/0), 2.49 eV above the valence-band top and 0.72 eV below the conduction-band bottom. That isn't among the levels above, since the state at a charge of +1 misses being stable by 0.24 eV where it comes nearest. In that state, with one unpaired electron and 30% of the atoms' spin on one Ga, it has 3 Ga at 2.04 to 2.07 Å, where N had 4 Ga at 1.95 Å (of which 1 Ga is now 2.54 Å away), and lies 0.5 Å off the site.", "HSE06 often makes so wide a gap too narrow, by a few tenths of an eV or, in the widest, by over 2 eV, so levels may lie further from one edge or both than is given, and one just inside the true gap may be missed."], "on DD-RSH-CAM": ["Our DFT code then relaxed the perfect cell and four of the defect's structures in DD-RSH-CAM, on the same lattice. The perfect cell's atoms hardly moved. The valence-band top and the gap of 3.63 eV are DD-RSH-CAM's by our DFT code for the crystal's own cell, whose atoms were relaxed likewise, but on a k-mesh and with its symmetry kept. That hardly changed the gap. DD-RSH-CAM's share of exact exchange falls from 100% at short range to 18% at long range, which is the inverse of the crystal's electronic permittivity, and is half way between at 0.3 Å.", "At each structure's end our DFT code searched for a lower electronic state, with the net spin free. The atoms were held in that search, so it can miss a state that is lower only once they have moved. For the states that count it found none more than 0.03 eV lower.", "With r²SCAN, VASP also relaxed the states that are stable or nearly so in a larger supercell, of 140 atoms whose images lie 12.2 Å apart, and corrected them likewise. That changed their energies by −0.05 eV at +2, +0.09 eV at +1 and +0.16 eV at 0. DD-RSH-CAM wasn't run in that cell, and its energies at those charges are given the same changes. A still larger cell might move a level by up to as much again, either way. Any other charge takes the change of the nearest one that was repeated without a trapped carrier. Where its own electron is spread and not trapped, that state takes the change of the one without it.", "As the Fermi level rises through the gap, the defect's charge goes from +2 to 0. (+2/0) lies 3.08 eV above the valence-band top and 0.56 eV below the conduction-band bottom. It takes more than one electron at once (negative U), and there the charge +1 lies 0.22 eV higher. No negative state was found to be stable in the gap.", "Counting from the valence-band top, the study from r²SCAN's energies, in HSE06's gap of 3.2 eV, has (+2/0) at 2.66 eV. That puts (+2/0) 0.56 eV below HSE06's conduction-band bottom.", "At a charge of +2, it has 4 Ga at 2.17 to 2.26 Å, where N had 4 Ga at 1.95 Å. At a charge of 0, it has 3 Ga at 1.92 to 2.11 Å, where N had 4 Ga at 1.95 Å (of which 1 Ga is now 2.91 Å away), and lies 1.1 Å off the site.", "The defect's own relaxation in DD-RSH-CAM gained 0.01 eV at +2, 0.03 eV at +1 and 0.02 eV at 0.", "The following capture's numbers are only for information, and aren't settled, since one of its two states isn't counted as stable. At a charge of 0 the defect can capture a hole from the valence-band top, which frees 2.86 eV. The atoms then move, by 3.7 amu^½ Å in mass-weighted distance, and give 1.17 eV to phonons, so the emission peaks at 1.69 eV. Of that relaxation, 0.18 eV is the correction for the cell's size, mostly for the ions' polarisation beyond it. The motion and its forces are only those within the cell. By the forces that set off that motion, the phonons' mean energy is 42 meV, and so the Huang–Rhys factor is 28. That makes the band 0.52 eV wide at half its height in the cold, and 0.64 eV at 300 K. The two states' parabolas cross 0.61 eV up, which is the classical barrier to capture without light. Any error in DD-RSH-CAM's gap passes into these energies. This capture is at the level (+1/0), 2.86 eV above the valence-band top and 0.78 eV below the conduction-band bottom. That isn't among the levels above, since the state at a charge of +1 misses being stable by 0.22 eV where it comes nearest. In that state, with one unpaired electron and 30% of the atoms' spin on one Ga, it has 3 Ga at 2.01 to 2.06 Å, where N had 4 Ga at 1.95 Å (of which 1 Ga is now 2.62 Å away), and lies 0.6 Å off the site."]}, "run_times": ["HSE06 single point, with a search for lower states, in our DFT code (72 atoms): 219 s on 8 vCPUs (AMD EPYC).", "HSE06 relaxation, with a search for lower states, in our DFT code, 2 runs (72 atoms): 105 to 1,630 s each on 8 vCPUs (AMD EPYC, Intel Xeon).", "HSE06 band edges of the host in our DFT code, 2 runs (4 atoms): 6 to 22 s each on 16 vCPUs (AMD EPYC, Intel Xeon).", "HSE06 relaxation of the host's own cell in our DFT code (4 atoms): 14 s on 8 vCPUs (Intel Xeon).", "HSE06 relaxation, with a search for lower states, in our DFT code, 4 runs (72 atoms): 17 to 27 s each on one H200.", "DD-RSH-CAM single point, with a search for lower states, in our DFT code (72 atoms): 351 s on 8 vCPUs (AMD EPYC).", "DD-RSH-CAM relaxation, with a search for lower states, in our DFT code, 2 runs (72 atoms): 162 to 2,402 s each on 8 vCPUs (AMD EPYC, Intel Xeon).", "DD-RSH-CAM band edges of the host in our DFT code, 2 runs (4 atoms): 8 to 29 s each on 16 vCPUs (AMD EPYC, Intel Xeon).", "DD-RSH-CAM relaxation of the host's own cell in our DFT code (4 atoms): 15 s on 8 vCPUs (AMD EPYC).", "DD-RSH-CAM relaxation, with a search for lower states, in our DFT code, 4 runs (72 atoms): 19 to 38 s each on one H200.", "HSE06 single point, with a search for lower states, in our DFT code (72 atoms): 16 s on one H200.", "DD-RSH-CAM single point, with a search for lower states, in our DFT code (72 atoms): 18 s on one H200.", "HSE06 single point of a reference in our DFT code, 2 runs (2 atoms): 5 to 6 s each on 8 vCPUs (AMD EPYC).", "r²SCAN single point, with a search for lower states, in our DFT code, 3 runs (72 atoms): 38 s each on 8 vCPUs (AMD EPYC).", "r²SCAN single point of a reference in our DFT code, 2 runs (2 atoms): 4 to 5 s each on 8 vCPUs (AMD EPYC).", "G₀W₀ of the host in our DFT code (4 atoms): 25 s on 16 vCPUs (Intel Xeon).", "G₀W₀ of a doped supercell in our DFT code, 2 runs (72 atoms): 53 to 141 s each on 16 vCPUs (AMD EPYC)."]}